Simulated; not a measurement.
{"material": "Ta(110) on MoO₂(010) (tugarinovite structure)", "family": "metal films on ceramics with which they would react", "design": {"metal": "Ta(110)", "substrate": "MoO2(010)"}, "interface": "Ta(110) on MoO₂(010) (tugarinovite structure)", "metal_structure": "bcc", "model": "A clean film on a clean face, at 0 K. It is strained to a common cell with at least six of its atoms to a layer, and never to a smaller one or a multiple of that, even where the two lattices match, so it usually meets the face at many different sites. The work of adhesion is the work to part them, or twice the metal's surface energy if that is less. The contact angle follows from it by the Young–Dupré equation.", "method": "r²SCAN+rVV10 with PAW at 450 eV, in the DFT code. The learned potential PET-MAD searched for the face's reconstruction and the film's placing, and DFT relaxed the lowest that it found, with the ceramic's lower half held and the film's outer layers rigid. There is no dipole correction. Each material's crystal and surface energy, and an insulator's band edges, were calculated once beforehand, and aren't among this design's timed runs.", "check_against_measurements": {"summary": "This method failed its check. On 45 pairs that would react, changes in the work of adhesion were 1.3 J/m² from those of liquid drops, mostly read at second hand, where 0.45 was allowed and predicting none gives 0.94. Under half of the large changes had the right sign. The drops' works were divided by 0.78, for temperature. A real drop lies on the products of its reaction, while this film lies on the unreacted crystal. The angle was not scored, and the height and any barrier are unchecked.", "properties": {}}, "known_limit": "There is no Hubbard U, and no spin unless the metal is a magnet, so the oxide's metal ions at the cut face may be poorly described.", "work_of_adhesion_J_per_m2": 3.82, "work_to_part_J_per_m2": 3.82, "work_to_part_before_sides_relax_J_per_m2": 6.49, "work_to_part_by_PET_MAD_J_per_m2": 2.87, "given_back_as_sides_relax_J_per_m2": {"film": 0.2, "ceramic": 2.47}, "contact_angle_degrees": 70, "metal_surface_energy_J_per_m2": 2.86, "ceramic_surface_energy_mean_of_both_faces_J_per_m2": 2.05, "first_layer_above_highest_ceramic_atom_angstrom": 1.1, "first_layer_to_nearest_ceramic_atom": {"Ta–O": {"least_angstrom": 2.03, "mean_angstrom": 2.24, "film_atoms": 10, "film_atoms_near_the_least": 9, "near_means_within_angstrom": 0.35}, "Ta–Mo": {"least_angstrom": 2.7, "mean_angstrom": 2.96, "film_atoms": 10, "film_atoms_near_the_least": 7, "near_means_within_angstrom": 0.35}}, "in_the_top_angstrom_of_a_cell_of_the_bare_face": "2 O", "area_angstrom2": 80.6, "film_principal_strains": [0.0315, 0.0173], "angle_as_laid_between_film_shortest_in_plane_bond_and_face_shortest_repeat_degrees": 19.5, "k_mesh": [5, 2, 1], "crystals": ["MoO₂ is indexed in P21/c, with a = 5.522 Å, b = 4.864 Å, c = 5.625 Å, β = 120.2°, as DFT relaxed it. It started from the Materials Project's entry mp-559140, which PET-MAD relaxed first."], "structure_relaxed_by_PET_MAD": {"cell_angstrom": [[-5.625, 0.0, 0.0], [2.699, -14.323, 0.0], [0.0, 0.0, 29.082]], "elements": ["O", "O", "O", "O", "O", "O", "Mo", "Mo", "Mo", "Mo", "Mo", "Mo", "O", "O", "O", "O", "O", "O", "O", "O", "O", "O", "O", "O", "Mo", "Mo", "Mo", "Mo", "Mo", "Mo", "O", "O", "O", "O", "O", "O", "O", "O", "O", "O", "O", "O", "Mo", "Mo", "Mo", "Mo", "Mo", "Mo", "O", "O", "O", "O", "O", "O", "O", "O", "O", "O", "O", "O", "Mo", "Mo", "Mo", "Mo", "Mo", "Mo", "O", "O", "O", "O", "O", "O", "Ta", "Ta", "Ta", "Ta", "Ta", "Ta", "Ta", "Ta", "Ta", "Ta", "Ta", "Ta", "Ta", "Ta", "Ta", "Ta", "Ta", "Ta", "Ta", "Ta", "Ta", "Ta", "Ta", "Ta", "Ta", "Ta", "Ta", "Ta", "Ta", "Ta", "Ta", "Ta", "Ta", "Ta", "Ta", "Ta", "Ta", "Ta", "Ta", "Ta"], "positions_angstrom": [[-1.363, -11.894, 5.5], [-1.287, -2.346, 5.5], [-4.137, -7.12, 5.5], [-0.783, -9.082, 5.949], [1.991, -13.856, 5.949], [-3.558, -4.307, 5.949], [0.717, -8.257, 6.766], [-2.133, -13.031, 6.766], [-2.057, -3.482, 6.766], [-0.931, -10.72, 6.934], [-0.855, -1.171, 6.934], [-3.706, -5.946, 6.934], [0.816, -10.129, 7.657], [-4.733, -0.58, 7.657], [-1.958, -5.354, 7.657], [-3.249, -7.668, 7.828], [-0.474, -12.443, 7.828], [-0.398, -2.894, 7.828], [-3.265, -12.482, 8.226], [-3.189, -2.933, 8.226], [-0.414, -7.707, 8.226], [-2.091, -10.074, 8.269], [-2.015, -0.525, 8.269], [0.76, -5.299, 8.269], [1.898, -10.847, 9.26], [-3.651, -1.298, 9.26], [-0.876, -6.073, 9.26], [-2.044, -8.239, 9.29], [0.731, -13.014, 9.29], [-4.818, -3.465, 9.29], [-3.716, -9.022, 10.223], [-0.942, -13.796, 10.223], [-0.866, -4.247, 10.223], [-2.472, -6.62, 10.324], [0.303, -11.395, 10.324], [-5.246, -1.846, 10.324], [-2.495, -11.352, 10.657], [-2.426, -1.88, 10.606], [0.336, -6.642, 10.655], [-0.903, -9.025, 10.75], [1.867, -13.796, 10.728], [-3.685, -4.273, 10.709], [0.8, -8.288, 11.671], [-2.097, -12.962, 11.672], [-1.995, -3.509, 11.643], [-0.945, -10.798, 11.829], [-0.903, -1.326, 11.712], [-3.713, -6.089, 11.732], [0.715, -10.023, 12.765], [-4.944, -0.446, 12.623], [-2.085, -5.261, 12.685], [-3.269, -7.707, 12.788], [-0.589, -12.48, 12.9], [-0.486, -2.952, 12.84], [2.255, -12.379, 13.105], [-3.311, -2.837, 12.962], [-0.43, -7.711, 13.138], [-2.017, -10.015, 13.277], [-2.024, -0.63, 13.143], [0.856, -5.332, 13.221], [1.815, -10.832, 14.223], [-3.791, -1.184, 13.824], [-0.853, -6.029, 13.947], [-2.027, -8.211, 14.305], [0.801, -13.072, 14.276], [-4.712, -3.407, 14.25], [-3.802, -8.929, 15.276], [-0.593, -14.563, 15.474], [-0.579, -4.467, 15.209], [-2.493, -6.205, 15.301], [2.395, -14.106, 15.184], [-2.934, -3.242, 15.538], [-1.942, -13.153, 16.522], [-5.094, -11.67, 16.706], [-1.388, -16.209, 16.687], [-4.474, -14.506, 16.699], [-0.952, -19.142, 16.654], [-4.05, -17.484, 16.658], [-0.394, -21.922, 16.793], [-3.62, -20.48, 16.644], [0.185, -24.654, 16.609], [-2.87, -23.262, 16.482], [-3.508, -12.509, 18.885], [-1.025, -11.066, 18.941], [-2.991, -15.357, 18.927], [-0.484, -13.874, 18.958], [-2.475, -18.233, 18.904], [0.064, -16.778, 18.968], [-1.949, -21.098, 18.946], [0.587, -19.653, 18.903], [-1.429, -23.964, 18.912], [1.176, -22.564, 18.957], [-2.015, -13.207, 21.252], [-5.098, -11.775, 21.252], [-1.476, -16.072, 21.252], [-4.558, -14.639, 21.252], [-0.936, -18.936, 21.252], [-4.018, -17.504, 21.252], [-0.396, -21.801, 21.252], [-3.479, -20.368, 21.252], [0.144, -24.666, 21.252], [-2.939, -23.233, 21.252], [-3.556, -12.491, 23.582], [-1.014, -11.058, 23.582], [-3.017, -15.355, 23.582], [-0.474, -13.923, 23.582], [-2.477, -18.22, 23.582], [0.066, -16.788, 23.582], [-1.937, -21.085, 23.582], [0.605, -19.652, 23.582], [-1.398, -23.949, 23.582], [1.145, -22.517, 23.582]]}, "structure_relaxed_by_DFT": {"cell_angstrom": [[-5.625, 0.0, 0.0], [2.699, -14.323, 0.0], [0.0, 0.0, 29.082]], "elements": ["O", "O", "O", "O", "O", "O", "Mo", "Mo", "Mo", "Mo", "Mo", "Mo", "O", "O", "O", "O", "O", "O", "O", "O", "O", "O", "O", "O", "Mo", "Mo", "Mo", "Mo", "Mo", "Mo", "O", "O", "O", "O", "O", "O", "O", "O", "O", "O", "O", "O", "Mo", "Mo", "Mo", "Mo", "Mo", "Mo", "O", "O", "O", "O", "O", "O", "O", "O", "O", "O", "O", "O", "Mo", "Mo", "Mo", "Mo", "Mo", "Mo", "O", "O", "O", "O", "O", "O", "Ta", "Ta", "Ta", "Ta", "Ta", "Ta", "Ta", "Ta", "Ta", "Ta", "Ta", "Ta", "Ta", "Ta", "Ta", "Ta", "Ta", "Ta", "Ta", "Ta", "Ta", "Ta", "Ta", "Ta", "Ta", "Ta", "Ta", "Ta", "Ta", "Ta", "Ta", "Ta", "Ta", "Ta", "Ta", "Ta", "Ta", "Ta", "Ta", "Ta"], "positions_angstrom": [[-1.363, -11.894, 5.5], [-1.287, -2.346, 5.5], [-4.137, -7.12, 5.5], [-0.783, -9.082, 5.949], [1.991, -13.856, 5.949], [-3.558, -4.307, 5.949], [0.717, -8.257, 6.766], [-2.133, -13.031, 6.766], [-2.057, -3.482, 6.766], [-0.931, -10.72, 6.934], [-0.855, -1.171, 6.934], [-3.706, -5.946, 6.934], [0.816, -10.129, 7.657], [-4.733, -0.58, 7.657], [-1.958, -5.354, 7.657], [-3.249, -7.668, 7.828], [-0.474, -12.443, 7.828], [-0.398, -2.894, 7.828], [-3.265, -12.482, 8.226], [-3.189, -2.933, 8.226], [-0.414, -7.707, 8.226], [-2.091, -10.074, 8.269], [-2.015, -0.525, 8.269], [0.76, -5.299, 8.269], [1.898, -10.847, 9.26], [-3.651, -1.298, 9.26], [-0.876, -6.073, 9.26], [-2.044, -8.239, 9.29], [0.731, -13.014, 9.29], [-4.818, -3.465, 9.29], [-3.716, -9.022, 10.223], [-0.942, -13.796, 10.223], [-0.866, -4.247, 10.223], [-2.472, -6.62, 10.324], [0.303, -11.395, 10.324], [-5.246, -1.846, 10.324], [-2.503, -11.344, 10.666], [-2.432, -1.883, 10.607], [0.337, -6.636, 10.654], [-0.913, -9.019, 10.743], [1.847, -13.788, 10.724], [-3.694, -4.268, 10.714], [0.792, -8.278, 11.666], [-2.093, -12.953, 11.668], [-1.995, -3.5, 11.65], [-0.942, -10.81, 11.826], [-0.913, -1.326, 11.711], [-3.715, -6.083, 11.732], [0.719, -10.0, 12.728], [-4.947, -0.442, 12.585], [-2.102, -5.227, 12.71], [-3.258, -7.726, 12.76], [-0.554, -12.493, 12.871], [-0.485, -2.954, 12.835], [2.293, -12.368, 13.093], [-3.326, -2.787, 12.94], [-0.433, -7.706, 13.113], [-1.985, -10.051, 13.302], [-2.032, -0.631, 13.157], [0.834, -5.371, 13.192], [1.799, -10.823, 14.172], [-3.825, -1.15, 13.827], [-0.857, -6.031, 13.937], [-2.004, -8.19, 14.259], [0.857, -13.08, 14.264], [-4.674, -3.392, 14.232], [-3.768, -8.938, 15.241], [-0.555, -14.544, 15.451], [-0.486, -4.509, 15.222], [-2.508, -6.196, 15.28], [2.449, -14.091, 15.12], [-2.881, -3.313, 15.507], [-1.929, -13.146, 16.485], [-5.064, -11.682, 16.619], [-1.343, -16.207, 16.626], [-4.432, -14.554, 16.664], [-0.971, -19.157, 16.618], [-4.021, -17.486, 16.617], [-0.385, -21.93, 16.762], [-3.63, -20.511, 16.625], [0.219, -24.642, 16.565], [-2.846, -23.252, 16.476], [-3.47, -12.5, 18.834], [-0.992, -11.069, 18.872], [-2.942, -15.357, 18.874], [-0.435, -13.877, 18.9], [-2.453, -18.219, 18.872], [0.11, -16.777, 18.927], [-1.928, -21.088, 18.888], [0.619, -19.646, 18.856], [-1.397, -23.97, 18.869], [1.212, -22.569, 18.915], [-1.971, -13.194, 21.139], [-5.054, -11.762, 21.139], [-1.432, -16.059, 21.139], [-4.514, -14.627, 21.139], [-0.892, -18.924, 21.139], [-3.974, -17.491, 21.139], [-0.352, -21.788, 21.139], [-3.435, -20.356, 21.139], [0.188, -24.653, 21.139], [-2.895, -23.221, 21.139], [-3.512, -12.478, 23.47], [-0.97, -11.046, 23.47], [-2.973, -15.343, 23.47], [-0.43, -13.91, 23.47], [-2.433, -18.207, 23.47], [0.11, -16.775, 23.47], [-1.893, -21.072, 23.47], [0.649, -19.64, 23.47], [-1.354, -23.937, 23.47], [1.189, -22.504, 23.47]]}, "notes_on_the_results": {"warnings": ["Relaxed from where they part, the two sides would give 3.98 J/m². The work to part is less, since a side lies lower when it's relaxed as it was first made.", "By PET-MAD's energies of known phases, these two would react, by 0.78 eV an atom. This is their contact before any new phase has grown."]}, "run_times": ["search of a film's placings with PET-MAD (112 atoms): 174 s on 16 vCPUs (AMD EPYC).", "r²SCAN+rVV10 relaxation of a slab, 6 runs (40 to 112 atoms): 56 to 1,634 s each on 16 vCPUs (AMD EPYC, Intel Xeon)."]}